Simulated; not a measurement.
{"formula": "Ti3CoAl2C", "space_group": "Fd-3m", "property": "Bader charges", "method": {"name": "r²SCAN, with Bader's analysis of the density", "program": "our DFT code", "known_error": "In our tests on over 100 crystals, our DFT code's and VASP's mean charges of an element differed by 0.01 e in the median, and by about 0.3 e at most, in perchlorates, where our DFT code's match a calculation with all the electrons."}, "notes": ["A Bader charge is not an oxidation state: in a salt it's usually smaller, and in an alloy it also counts how the atoms share the space.", "Our own script averages the atoms' charges, and gives any maximum of the density on a bond between two like atoms of a non-metal or metalloid to those atoms.", "Electrons between the atoms, as in an electride, count as an atom's unless the density has a maximum there.", "The remaining notes are on the crystal's structure and ground state.", "r²SCAN puts the magnetic metals Cr, Fe and Co too low in energy beside many of their compounds, so one that has been made can seem unstable, most of all where that element is among its competing phases."], "values": {"mean_charges_e": {"Ti": 1.37, "Co": -3.48, "Al": 0.78, "C": -2.2}, "mean_basin_volumes_Å3": {"Ti": 10.4, "Co": 24.9, "Al": 10.8, "C": 14.5}}, "structure": {"origin_choice": 2, "cell": {"a": 11.377}, "sites": [["Ti", "48f", 0.4303, 0.125, 0.125], ["Co", "16c", 0, 0, 0], ["Al", "32e", 0.2074, 0.2074, 0.2074], ["C", "16d", 0.5, 0.5, 0.5]], "relaxed_in": "r²SCAN", "starting_structure": "a guess, made by putting other elements into another crystal's structure, and relaxing or resizing it with learned potentials"}, "ground_state": {"method": "r²SCAN", "program": "our DFT code", "energy_above_hull_meV_per_atom": 16, "magnetic_order": "none"}, "run_times": {"this_property": ["Our DFT code, r²SCAN single point with Bader charges (28 atoms, 6×6×6 k-mesh): 98 s on 4 vCPUs (Intel Xeon)."]}}